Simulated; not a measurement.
{"formula": "LaRhIn", "space_group": "C2/m", "property": "plasma frequency and Fermi velocity", "method": {"name": "r²SCAN", "program": "The DFT code and BoltzTraP2 26.3.1", "known_error": "In our tests on 28 metals, its plasma frequencies missed the measured ones by 13% in the median and were mostly too high, most of all in the magnets Fe and FeSn, at 1.7 and 2.6 times the measured."}, "notes": ["BoltzTraP2 interpolated the bands from 2938 irreducible k-points. The sums over the Fermi surface are at 300 K, without spin–orbit coupling. The plasma frequency is Drude's, unscreened. All electrons are taken to have one mean free path λ, which isn't calculated. Correlations that make electrons heavier are left out."], "values": {"plasma_frequency_eV": 2.87, "rms_fermi_velocity_1e5_m_per_s": 3.83, "resistivity_times_mean_free_path_1e-16_ohm_m2": 24.2, "lowest_plasma_frequency_eV": 2.28, "highest_plasma_frequency_eV": 3.17, "resistivity_times_mean_free_path_along_best_axis_1e-16_ohm_m2": 20.1, "resistivity_times_mean_free_path_along_worst_axis_1e-16_ohm_m2": 37.3}, "structure": {"cell": {"a": 11.875, "b": 4.821, "c": 5.188, "beta": 103.43}, "sites": [["La", "4i", 0.1306, 0, 0.3196], ["Rh", "4i", 0.1963, 0, 0.8527], ["In", "4i", 0.4162, 0, 0.2002]], "relaxed_in": "r²SCAN", "starting_structure": "a calculated one from the Alexandria database"}, "ground_state": {"method": "r²SCAN", "program": "dft", "energy_above_hull_meV_per_atom": 0, "magnetic_order": "none"}, "notes_on_the_results": {"notes": ["The plasma frequency is 3.17 eV at 5° from the normal to the ab plane, 3.06 along b and 2.28 at 5° from a, with a root mean square of 2.87. On their own k-mesh, these sums have 0.52 states per eV and atom at the Fermi level.", "The resistivity times λ is 20.1 × 10⁻¹⁶ Ω m² at 6° from the normal to the ab plane, 21.1 along b and 37.3 at 6° from a, with a harmonic mean of 24.2."]}, "run_times": {"this_property": ["r²SCAN single point with band energies, 8 runs (6 atoms, 360 k-points): from 7 s (bands at 152 k-points) to 21 s (bands at 1,469 k-points) on 16 vCPUs (AMD EPYC), summing to 1.9 min.", "BoltzTraP2, band interpolation and Boltzmann transport, 4 runs (6 atoms, 4 bands): from 3 s (152 irreducible k-points) to 43 s (2,938 irreducible k-points) on 4 vCPUs (AMD EPYC), summing to 56 s.", "Together these used 35 vCPU-minutes."]}}